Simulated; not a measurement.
{"formula": "PuI2", "space_group": "P6_3mc", "property": "plasma frequency and Fermi velocity", "method": {"name": "r²SCAN+rVV10", "program": "The DFT code and BoltzTraP2 26.3.1", "known_error": "In our tests on 28 metals, its plasma frequencies missed the measured ones by 13% in the median and were mostly too high, most of all in the magnets Fe and FeSn, at 1.7 and 2.6 times the measured."}, "notes": ["BoltzTraP2 interpolated the bands from 423 irreducible k-points. The sums over the Fermi surface are at 300 K, without spin–orbit coupling, averaged over magnetic domains. The plasma frequency is Drude's, unscreened. All electrons are taken to have one mean free path λ, which isn't calculated. Correlations that make electrons heavier are left out.", "In reality an actinide's 5f bands are much changed by spin–orbit coupling and by correlation, which are left out, so these figures are only a rough guide wherever those bands reach the Fermi level.", "These are the figures of the magnetic order that is given, and can change much with that order.", "The remaining notes are on the crystal's structure and ground state.", "A partly filled 5f shell has several states in r²SCAN, and a calculation can end in one that is up to 0.1 eV per atom above the lowest, with another gap and another ranking of the magnetic orders. In our tests, r²SCAN's volumes for metals with moments on plutonium ran from 6% too small to 10% too large. In our tests, r²SCAN put plutonium's dihalides, Pu₂Cl₅ and Pu₂Br₅ 50 to 150 meV per atom below mixtures of the metal and the trihalide. That is doubtful, since a study of the phase diagram of Pu and PuCl₃ found no lower chloride (Los Alamos report LADC-5728).", "The ground state's moments on plutonium are the spins alone, without the orbital moments that spin–orbit coupling brings. The real moments on plutonium, and their order, may be quite different, and in many such metals they vanish.", "DFT can miss strong correlation in the 5f bands of plutonium, so the real states at the Fermi level may be quite different.", "Without a U, r²SCAN+rVV10 can turn an insulating oxide or halide with moments into a metal.", "r²SCAN+rVV10 can give a metal moments that are too large, or that the real one lacks, and can choose the wrong order."], "caution": "Some of these results are doubtful; see the notes after them.", "values": {"plasma_frequency_eV": 0.81, "rms_fermi_velocity_1e5_m_per_s": 1.27, "resistivity_times_mean_free_path_1e-16_ohm_m2": 109, "lowest_plasma_frequency_eV": 0.14, "highest_plasma_frequency_eV": 0.99, "resistivity_times_mean_free_path_along_best_axis_1e-16_ohm_m2": 74.0, "resistivity_times_mean_free_path_along_worst_axis_1e-16_ohm_m2": null, "spin_polarisation_of_current_percent": 100}, "structure": {"cell": {"a": 4.256, "c": 14.756}, "sites": [["Pu", "2b", "1/3", "2/3", 0], ["I", "2a", 0, 0, 0.1348], ["I", "2b", "1/3", "2/3", 0.3654]], "relaxed_in": "r²SCAN+rVV10", "starting_structure": "a guess, made by putting other elements into another crystal's structure, and relaxing or resizing it with learned potentials"}, "ground_state": {"method": "r²SCAN+rVV10", "program": "dft", "energy_above_hull_meV_per_atom": 26, "magnetic_order": "ferromagnetic", "kind_of_order_is_decided_in_this_method": false}, "notes_on_the_results": {"notes": ["The plasma frequency is 0.99 eV in the ab plane and 0.14 along c, with a root mean square of 0.81.", "The resistivity times λ is 74.0 × 10⁻¹⁶ Ω m² in the ab plane and 1900 along c, with a harmonic mean of 109. A product of over 999 isn't given as a value, since it is only rough, and the k-mesh's noise can make it far too low.", "The mean plasma frequency is 0.81 eV for the majority spin and 0.00 eV for the minority spin, which add in squares. In these sums the two spins have 0.60 and 0.00 states per eV and atom. With one relaxation time, the current's spin polarisation is 100%, in favour of the majority spin.", "A plasma frequency under 0.2 eV may be mostly the k-mesh's noise.", "The remaining notes are on the crystal's structure and ground state.", "The crystal's relaxation began in space group Cmc2_1 with 6 atoms in the primitive cell, and ended within 0.03 Å of the higher symmetry of space group P6_3mc.", "The crystal lies 26 meV per atom above another structure of this formula, one built by analogy with a form of NdI₂, in space group I4/mmm.", "The magnetic order is undecided, since the lowest states are too close to rank with confidence."]}, "run_times": {"this_property": ["r²SCAN+rVV10 single point with band energies, 5 runs (6 atoms, 384 k-points, spin-polarised): from 2.8 min (bands at 78 k-points) to 5.6 min (bands at 320 k-points) on 16 vCPUs (Intel Xeon), summing to 19 min.", "BoltzTraP2, band interpolation and Boltzmann transport, 3 runs (6 atoms, 9 bands): from 3 s (78 irreducible k-points) to 5 s (423 irreducible k-points) on 4 vCPUs (Intel Xeon), summing to 11 s.", "Together these used 5.2 vCPU-hours."]}}